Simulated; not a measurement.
{"formula": "Al3AsSe3", "space_group": "Cm", "property": "electronic permittivity and Born charges", "method": {"name": "HSE06 perturbation theory, with the ions held, on the structure from r²SCAN+rVV10", "program": "dft", "known_error": "In our tests of HSE06 on 19 crystals without moments, the electronic permittivity was typically 2% from the measured one, and at worst 35% too low."}, "notes": ["The indices and the reflectance, at normal incidence, hold well below the gap and above the vibrations, and the polarisability is by Clausius and Mossotti's relation. A single permittivity is a mean over directions, and the single index and the reflectance follow from the mean electronic permittivity. The principal indices are listed lowest first, and the birefringence is their spread.", "Tensors have x along a and y in the plane of a and b, and a Born tensor is that of the atom at its site's listed position, with a row for each direction of the field. An element's sites are numbered in the structure's order.", "The structure's stability wasn't tested in HSE06.", "The remaining notes are on the crystal's structure and ground state.", "The gap in r²SCAN+rVV10 is typically 20 to 30% too narrow, by our tests."], "caution": "Some of these results are doubtful; see the notes after them.", "values": {"electronic_permittivity": 6.03, "refractive_index": 2.46, "principal_refractive_indices": [2.44, 2.458, 2.47], "birefringence": 0.029, "reflectance_below_the_gap": 0.177, "electronic_polarisability_Å3_per_formula_unit": 25.3, "electronic_permittivity_tensor": [[6.02, 0, -0.04], [0, 6.1, 0], [-0.04, 0, 5.98]], "born_charges_e": [{"site": "Al1", "mean": 2.32, "tensor": [[2.14, 0, 0.43], [0, 2.37, 0], [-0.4, 0, 2.44]]}, {"site": "Al2", "mean": 2.42, "tensor": [[2.76, 0, -0.21], [0, 2.54, 0], [-0.1, 0, 1.95]]}, {"site": "Al3", "mean": 2.38, "tensor": [[2.18, 0, -0.47], [0, 2.5, 0], [0.31, 0, 2.46]]}, {"site": "As", "mean": -1.9, "tensor": [[-1.8, 0, -0.02], [0, -2.07, 0], [0.05, 0, -1.81]]}, {"site": "Se1", "mean": -1.63, "tensor": [[-2.45, 0, 0.29], [0, -0.93, 0], [0.37, 0, -1.51]]}, {"site": "Se2", "mean": -1.74, "tensor": [[-1.97, 0, -0.37], [0, -2.18, 0], [-0.53, 0, -1.08]]}, {"site": "Se3", "mean": -1.84, "tensor": [[-0.85, 0, 0.35], [0, -2.23, 0], [0.31, 0, -2.44]]}]}, "structure": {"cell": {"a": 12.987, "b": 3.879, "c": 6.803, "beta": 99.13}, "sites": [["Al", "2a", 0, 0, 0], ["Al", "2a", 0.2304, 0, 0.7678], ["Al", "2a", 0.4935, 0, 0.5046], ["As", "2a", 0.4221, 0, 0.8142], ["Se", "2a", 0.1805, 0, 0.0788], ["Se", "2a", 0.6808, 0, 0.5493], ["Se", "2a", 0.9248, 0, 0.3109]], "relaxed_in": "r²SCAN+rVV10", "starting_structure": "a calculated one, made by putting other elements into a structure from the Materials Project or the Crystallography Open Database and relaxing it with the learned potential PET-OMat"}, "ground_state": {"method": "r²SCAN+rVV10", "program": "dft", "energy_above_hull_meV_per_atom": 13, "magnetic_order": "none"}, "notes_on_the_results": {"notes": ["Those differ slightly, which adds to the error of any difference between the runs, and can by itself fail a check.", "The field's first k-mesh was too coarse, so HSE06's response is from a finer one."]}, "run_times": {"this_property": ["HSE06 single point (7 atoms, 24 k-points): 9 s on 16 vCPUs (AMD EPYC).", "HSE06 DFPT permittivity and Born charges with their ground state (7 atoms, 24 k-points): 7.6 min on 16 vCPUs (AMD EPYC).", "r²SCAN DFPT permittivity and Born charges with their ground state (7 atoms, 24 k-points): 76 s on 4 vCPUs (AMD EPYC).", "r²SCAN DFPT permittivity and Born charges with their ground state (7 atoms, 96 k-points, 432-point k-mesh for the density and further k-points of its own for the field's response): 39 s on 16 vCPUs (AMD EPYC).", "HSE06 DFPT permittivity and Born charges with their ground state (7 atoms, 96 k-points, further k-points of its own for the field's response): 86 s on 32 vCPUs (AMD EPYC).", "Together these used 3.1 vCPU-hours."]}}